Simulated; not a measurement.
{"formula": "Rb4SnBr6", "space_group": "R-3c", "property": "band gap", "method": {"name": "HSE06, without phonons or spin–orbit coupling, but for the values that name the coupling", "program": "dft"}, "notes": ["HSE06's band edges were sought on its k-mesh, at points where the ground state's bands lie at or near their edges, and where its own levels pointed to a narrower gap. So a place that symmetry doesn't fix is usually taken from those bands, and is only rough.", "The change that spin–orbit coupling makes to the gap is from HSE06 made self-consistent with it.", "Coordinates of k are in the reciprocal axes of the conventional cell."], "values": {"band_gap_eV": 4.1, "gap_type": "indirect", "valence_top_at": "zone-boundary point k = (0, 0, 1.5)", "conduction_bottom_at": "Γ", "least_direct_gap_eV": 4.16, "least_direct_gap_at": "near k = (0, 0, 1.3)", "band_gap_with_spin_orbit_eV": 3.93, "gap_type_with_spin_orbit": "indirect, but nearly direct", "least_direct_gap_with_spin_orbit_eV": 3.94}, "structure": {"cell": {"a": 13.134, "c": 16.335}, "sites": [["Rb", "6a", 0, 0, 0.25], ["Rb", "18e", 0.3821, 0, 0.25], ["Sn", "6b", 0, 0, 0], ["Br", "36f", 0.0336, 0.1989, 0.3943]], "relaxed_in": "r²SCAN+rVV10", "starting_structure": "a calculated one from the Alexandria database"}, "ground_state": {"method": "r²SCAN+rVV10", "program": "dft", "energy_above_hull_meV_per_atom": 2, "band_gap_eV": 3.6, "band_gap_with_spin_orbit_eV": 3.45, "magnetic_order": "none"}, "notes_on_the_results": {"on_the_method": {"known_error": "In our tests on ten ionic halides to which it gave 4 to 6 eV, HSE06 was 1.1 to 2.6 eV narrower than the measured band gap."}}, "run_times": {"this_property": ["HSE06 single point with band energies (22 atoms, 2×2×2 k-mesh, bands at 2 k-points): 21 s on 32 vCPUs (Intel Xeon).", "HSE06 single point with band energies (22 atoms, 4 k-points, bands at 3 k-points): 17 s on 16 vCPUs (AMD EPYC).", "HSE06+SOC single point with band energies (22 atoms, 4 k-points, bands at 3 k-points): 3.3 min on 32 vCPUs (Intel Xeon).", "Together these used 2.0 vCPU-hours."]}}